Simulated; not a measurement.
{"formula": "W2O2(PO4)(P2O7)", "space_group": "P2_1/c", "property": "refractive index and optical absorption", "method": {"name": "r²SCAN+U by independent particles, moved to HSE06's gap, without excitons, local fields, phonons or spin–orbit coupling", "program": "dft", "known_error": "We have no test on magnets, and in our tests on 54 other crystals with direct gaps over 1.2 eV, it missed the refractive index measured below the gap by 3% on average."}, "notes": ["Those differ slightly, which adds to the error of any difference between the runs, and can by itself fail a check.", "In a magnet one shift for all transitions is crude, and those within an ion's own shell, which colour many such crystals, are missing. If p, d or f levels of W form a band edge, spin–orbit coupling mixes them, which can brighten a weak or forbidden transition, though not one that parity forbids.", "Spin–orbit coupling, which is left out, may change the gap and this spectrum.", "The onsets share the error of HSE06's gap. In our one test on a magnet of a 4d or 5d metal HSE06's gap was about 2 eV wider than the measured one, and in 44 magnetic insulators of 3d metals it missed by 0.7 eV on average.", "The remaining notes are on the crystal's structure and ground state.", "The gap in r²SCAN+U may be too narrow, but a U on Mo or W can also open a gap in a crystal that is really a metal.", "The magnetic orders were compared without spin–orbit coupling, which is strong on W, and can change which is lowest.", "r²SCAN+U can choose the wrong magnetic order, or give one to a crystal that really has none.", "A U can give moments to a compound with one d electron that really has none, as it does the metal SrVO₃, and VO₂, whose ions really pair."], "caution": "Some of these results are doubtful; see the notes after them.", "structure": {"cell": {"a": 9.817, "b": 18.874, "c": 6.346, "beta": 107.18}, "sites": [["W", "4e", 0.0652, 0.1629, 0.3912], ["W", "4e", 0.3861, 0.6273, 0.8165], ["P", "4e", 0.0391, 0.6737, 0.6555], ["P", "4e", 0.2995, 0.5901, 0.2697], ["P", "4e", 0.3081, 0.0346, 0.5132], ["O", "4e", 0.0401, 0.1476, 0.6881], ["O", "4e", 0.0459, 0.1494, 0.0725], ["O", "4e", 0.0734, 0.7475, 0.1736], ["O", "4e", 0.1453, 0.6067, 0.2113], ["O", "4e", 0.1606, 0.0652, 0.4339], ["O", "4e", 0.185, 0.6332, 0.7166], ["O", "4e", 0.2121, 0.2138, 0.4622], ["O", "4e", 0.3224, 0.5076, 0.2387], ["O", "4e", 0.3446, 0.5152, 0.8534], ["O", "4e", 0.3778, 0.6279, 0.1232], ["O", "4e", 0.3819, 0.6038, 0.5124], ["O", "4e", 0.4178, 0.0948, 0.587], ["O", "4e", 0.4233, 0.7141, 0.8144]], "relaxed_in": "r²SCAN+U (U = 3 eV on W)", "starting_structure": "a calculated one from the Materials Project"}, "values": {"refractive_index_at_long_wavelengths": 1.78, "electronic_permittivity": 3.18, "refractive_index_at_589_nm": 1.83, "refractive_index_at_589_nm_by_polarisation": {"along c": 1.78, "along b": 1.83, "perpendicular to the bc plane": 1.87}, "birefringence_at_long_wavelengths": 0.1, "birefringence_at_589_nm": 0.085, "abbe_number": null, "onset_of_direct_absorption_at_1_per_μm_eV": 1.18, "onset_above_band_gap_eV": 0.17, "onset_of_direct_absorption_at_10_per_μm_eV": 3.59, "direct_absorption_at_589_nm_per_μm": 0.0057, "efficiency_of_an_ideal_solar_cell_0.5_μm_thick_by_direct_absorption_percent": 4.4}, "ground_state": {"method": "r²SCAN+U", "program": "dft", "energy_above_hull_meV_per_atom": 4, "magnetic_order": "antiferromagnetic"}, "notes_on_the_results": {"notes": ["Every transition is moved down by 0.24 eV, which makes the least direct gap 1.18 eV, as in HSE06. The band gap in HSE06 is 1.01 eV, and without phonons nothing is absorbed between the two.", "The transition across r²SCAN+U's least direct gap, at Γ, is weak: its Kane energy 2|p|²/m is 0.05 eV, as a mean over polarisations. Several states lie at each end, and the Kane energy is summed over those at one end. No transition at that point up to 3.0 eV higher has a mean Kane energy of 1 eV.", "Up to 8 eV, the mean ε₂, smoothed by 0.1 eV, has peaks of 1.3 at 4.0 eV, 2.7 at 5.6 eV and 2.8 at 6.1 eV.", "Light of 589 nm lies above the direct gap, so the index there is the real part of a complex one, which we haven't tested and which can change fast with the wavelength. The mean index rises by 0.0402 from 656 to 486 nm, for an Abbe number of 20.6, which doesn't count, since the crystal absorbs at or near those wavelengths.", "Sunlight (AM1.5G) offers 47.9 mA/cm² above the band gap of 1.01 eV, of which a film 500 nm thick on a mirror, with no reflection at its front, absorbs 7.2 by direct transitions. With only the radiative loss of a perfect absorber with that gap, a film's efficiency would be 4.4%.", "HSE06 can hold up moments and open a false gap in a compound of a 4d or 5d metal that is really a metal, as many ruthenates and molybdates are."]}, "run_times": {"this_property": ["HSE06 single point with band energies (72 atoms, 6 k-points, bands at 3 k-points, spin-polarised): 2.6 min on 32 vCPUs (AMD EPYC).", "PBEsol+U single point (72 atoms, 6 k-points, spin-polarised): 17 s on 16 vCPUs (AMD EPYC).", "PBEsol+U single point (72 atoms, 6 k-points, spin-polarised): 45 s on 4 vCPUs (AMD EPYC 9R45).", "PBEsol+U search for the lowest filling of the orbitals (72 atoms, 6 k-points, spin-polarised, light settings): 2.2 min on 16 vCPUs (AMD EPYC).", "HSE06 single point with band energies (72 atoms, 6 k-points, bands at 3 k-points, spin-polarised): 26 min on 32 vCPUs (Intel Xeon).", "r²SCAN+U single point with independent-particle optics (72 atoms, 48 k-points, 512 bands, k·p interpolation between the k-points, spin-polarised): 13 min on 16 vCPUs (Intel Xeon).", "r²SCAN+U single point with independent-particle optics (72 atoms, 48 k-points, 1 k-point for the optics, 133 empty bands, spin-polarised): 15 min on 16 vCPUs (Intel Xeon).", "Together these used 23 vCPU-hours."]}}